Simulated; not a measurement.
{"formula": "Mo9Se11", "space_group": "Cmcm", "property": "surface energy and work function", "of": {"face": "(1 1 0)", "termination": "Se (out of MoSe3), with Se at 0.41 Å, 2 Mo at 1.39 Å, MoSe2 (out of MoSe3) at 2.55 Å and Mo at 2.93 Å beneath it as cut"}, "method": {"name": "r²SCAN on a slab", "program": "dft", "known_error": "In our r²SCAN tests on four faces of Fe and Ni, work functions were 0.25 to 1.0 eV too low, and Fe's mean surface energy matched measurement; other magnets' are untested."}, "notes": ["The slab was started in the crystal's magnetic order, and no other was tried at the face.", "The surface stress is rough: in our test on one face of a metal, it went from 0.8 to 1.9 N/m with the mesh and the thickness.", "The cut isn't flat, but goes round some atoms.", "The cut breaks 6.0 Mo–Se (2.62 to 2.66 Å) bonds per nm², for the two new faces together.", "The slab is bare and stoichiometric. A learned potential (PET-OMat) chose its cut and starting positions, from which r²SCAN relaxed it. A reconstruction may have been missed, and no other thickness was tried.", "The remaining notes are on the crystal's structure and ground state.", "A real form can lie above another if it is made at high pressure or temperature. DFT can also misrank two forms, as r²SCAN puts rutile above anatase, and hcp Co above bcc."], "caution": "The crystal's structure or ground state is in some doubt; see the notes after the results.", "values": {"surface_energy_J_per_m2": 0.43, "work_function_eV": 5.51, "tensile_surface_stress_averaged_over_directions_N_per_m": 0.0, "outer_atoms_move_out_from_slab_middle_A": {"Se": -0.03}}, "structure": {"cell": {"a": 12.064, "b": 13.185, "c": 11.221}, "sites": [["Mo", "4c", 0, 0.1462, 0.25], ["Mo", "8f", 0, 0.3202, 0.13], ["Mo", "8g", 0.1881, 0.3788, 0.25], ["Mo", "16h", 0.1898, 0.2071, 0.1302], ["Se", "4c", 0, 0.4879, 0.25], ["Se", "8f", 0, 0.1495, 0.019], ["Se", "8g", 0.1442, 0.763, 0.25], ["Se", "8g", 0.1779, 0.0395, 0.25], ["Se", "16h", 0.1735, 0.3803, 0.0195]], "relaxed_in": "r²SCAN", "starting_structure": "a calculated one from the Materials Project", "slab": {"atoms": 80, "thickness_A": 17.8, "surface_cell": {"a": 8.94, "b": 11.22, "gamma": 90.0}}}, "ground_state": {"method": "r²SCAN", "program": "dft", "energy_above_hull_meV_per_atom": 60, "magnetic_order": "antiferromagnetic", "kind_of_order_is_decided_in_this_method": false}, "notes_on_the_results": {"notes": ["Another cut of this face gives 0.42 J/m².", "The remaining notes are on the crystal's structure and ground state.", "Another structure of this formula, a measured one (COD 4327371) in space group P6_3/m, lies 8 meV per atom below the crystal.", "The magnetic order is undecided, since the lowest states are too close to rank with confidence. DFT often gives a metal weak moments that the real one lacks, so this one's may not be real."]}, "run_times": {"this_property": ["The learned potential PET-OMat, first guess at the structure, which DFT may not use (40 atoms): 9 s on 4 vCPUs (AMD EPYC).", "The learned potential PET-OMat, screening and relaxations of candidate slabs, 3 runs (at most 96 atoms): from 62 s (1 face) to 4.8 min (7 faces) on 16 vCPUs (AMD EPYC), summing to 7.6 min.", "r²SCAN relaxation in a fixed cell, 6 runs (spin-polarised, cell with vacuum): from 4.3 min (40 atoms, 25 k-points, 10 steps) to 47 min (80 atoms, 20 k-points, 15 steps) on 16 vCPUs, summing to 1.7 h.", "r²SCAN single point, 12 runs: from 66 s (40 atoms, 250 k-points) to 14 min (80 atoms, 35 k-points, spin-polarised, cell with vacuum) on 16 vCPUs (AMD EPYC), summing to 59 min.", "Together these used 45 vCPU-hours.", "These runs were for 4 cuts of its faces together."]}}